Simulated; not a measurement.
{"formula": "SmVO4", "space_group": "I4_1/amd", "property": "infrared spectrum", "method": {"name": "r²SCAN, from the harmonic vibrations at Γ and the Born charges", "program": "our DFT code", "known_error": "In our tests of r²SCAN on 200 measured infrared and Raman lines of 41 crystals, half of the frequencies were within 1.6% and nine in ten within 7%, soft ones worst, but no intensity was compared with a measurement; none of those tests used our PAW files with 4f in the core."}, "notes": ["By symmetry, the optical modes are 2A1g + 4B1g + B2g + 5Eg, seen in Raman spectra alone; 3A2u + 4Eu, seen in infrared spectra alone; and A1u + A2g + B1u + 2B2u, seen in neither.", "Only a few kinds of bond are examined in naming a mode's motion, so it may also stretch others.", "The lines are at their harmonic, transverse frequencies. Stability away from Γ wasn't calculated. Intensities are areas, averaged over directions and for a mole of the formula as it's written. A relative one has the largest as 100, and is null where symmetry forbids the line. Brackets give the direction of the field that is absorbed. Only the main shares of the kinetic energy are given.", "The remaining notes are on the crystal's structure and ground state.", "Sm is calculated as trivalent, with its 4f electrons held in the core, so their moment and levels are left out. Its PAW file is pslibrary's, regenerated with an added f projector that was set by agreement with VASP.", "Sm's empty 4f level may really lie below the conduction band, and narrow the gap.", "The gap in r²SCAN is usually too narrow, unless a real 4f level lies inside it."], "values": {"infrared_active_lines": 7, "strongest_line_cm-1": 790, "its_intensity_km_per_mol": 2797, "total_intensity_km_per_mol": 5690, "highest_polar_longitudinal_frequency_cm-1": 960, "lines": [{"frequency_cm-1": 87, "symmetry": "B1u", "relative_intensity": null, "raman_active": false, "kinetic_energy": "O 100%", "motion": "turns VO₄ groups"}, {"frequency_cm-1": 118, "symmetry": "Eg", "relative_intensity": null, "raman_active": true, "kinetic_energy": "Sm 66%, V 19%"}, {"frequency_cm-1": 128, "symmetry": "B1g", "relative_intensity": null, "raman_active": true, "kinetic_energy": "Sm 90%"}, {"frequency_cm-1": 157, "symmetry": "Eg", "relative_intensity": null, "raman_active": true, "kinetic_energy": "O 66%, Sm 24%"}, {"frequency_cm-1": 169, "symmetry": "A2g", "relative_intensity": null, "raman_active": false, "kinetic_energy": "O 100%", "motion": "turns VO₄ groups"}, {"frequency_cm-1": 173, "symmetry": "Eu (⊥ c)", "relative_intensity": 12, "raman_active": false, "kinetic_energy": "O 37%, Sm 36%, V 27%"}, {"frequency_cm-1": 222, "symmetry": "A2u (∥ c)", "relative_intensity": 22, "raman_active": false, "kinetic_energy": "O 46%, Sm 41%", "motion": "stretches Sm–O"}, {"frequency_cm-1": 246, "symmetry": "Eg", "relative_intensity": null, "raman_active": true, "kinetic_energy": "O 62%, V 28%", "motion": "stretches Sm–O"}, {"frequency_cm-1": 252, "symmetry": "B1g", "relative_intensity": null, "raman_active": true, "kinetic_energy": "O 51%, V 39%", "motion": "shifts VO₄ groups"}, {"frequency_cm-1": 266, "symmetry": "B2g", "relative_intensity": null, "raman_active": true, "kinetic_energy": "O 100%", "motion": "bends VO₄ groups"}, {"frequency_cm-1": 266, "symmetry": "Eu (⊥ c)", "relative_intensity": 6, "raman_active": false, "kinetic_energy": "O 92%", "motion": "turns VO₄ groups"}, {"frequency_cm-1": 308, "symmetry": "Eu (⊥ c)", "relative_intensity": 0, "raman_active": false, "kinetic_energy": "O 79%, V 21%", "motion": "bends VO₄ groups"}, {"frequency_cm-1": 342, "symmetry": "A1u", "relative_intensity": null, "raman_active": false, "kinetic_energy": "O 100%", "motion": "bends VO₄ groups"}, {"frequency_cm-1": 385, "symmetry": "Eg", "relative_intensity": null, "raman_active": true, "kinetic_energy": "O 88%", "motion": "bends VO₄ groups"}, {"frequency_cm-1": 388, "symmetry": "A1g", "relative_intensity": null, "raman_active": true, "kinetic_energy": "O 100%", "motion": "bends VO₄ groups"}, {"frequency_cm-1": 452, "symmetry": "A2u (∥ c)", "relative_intensity": 2, "raman_active": false, "kinetic_energy": "O 68%, V 31%", "motion": "bends VO₄ groups"}, {"frequency_cm-1": 458, "symmetry": "B2u", "relative_intensity": null, "raman_active": false, "kinetic_energy": "O 100%", "motion": "bends VO₄ groups"}, {"frequency_cm-1": 483, "symmetry": "B1g", "relative_intensity": null, "raman_active": true, "kinetic_energy": "O 78%, V 22%", "motion": "bends VO₄ groups"}, {"frequency_cm-1": 790, "symmetry": "Eu (⊥ c)", "relative_intensity": 100, "raman_active": false, "kinetic_energy": "O 67%, V 33%", "motion": "stretches V–O antisymmetrically"}, {"frequency_cm-1": 816, "symmetry": "A2u (∥ c)", "relative_intensity": 61, "raman_active": false, "kinetic_energy": "O 62%, V 38%", "motion": "stretches V–O antisymmetrically"}, {"frequency_cm-1": 824, "symmetry": "B1g", "relative_intensity": null, "raman_active": true, "kinetic_energy": "O 67%, V 33%", "motion": "stretches V–O antisymmetrically"}, {"frequency_cm-1": 834, "symmetry": "Eg", "relative_intensity": null, "raman_active": true, "kinetic_energy": "O 69%, V 31%", "motion": "stretches V–O antisymmetrically"}, {"frequency_cm-1": 892, "symmetry": "B2u", "relative_intensity": null, "raman_active": false, "kinetic_energy": "O 100%", "motion": "stretches V–O symmetrically"}, {"frequency_cm-1": 906, "symmetry": "A1g", "relative_intensity": null, "raman_active": true, "kinetic_energy": "O 100%", "motion": "stretches V–O symmetrically"}]}, "structure": {"origin_choice": 2, "cell": {"a": 7.271, "c": 6.369}, "sites": [["Sm", "4a", 0, 0.75, 0.125], ["V", "4b", 0, 0.25, 0.375], ["O", "16h", 0, 0.069, 0.204]], "relaxed_in": "r²SCAN", "starting_structure": "a measured one from the Crystallography Open Database"}, "ground_state": {"method": "r²SCAN", "program": "our DFT code", "energy_above_hull_meV_per_atom": 0, "magnetic_order_without_4f_moments": "none"}, "notes_on_the_results": {"notes": ["The Born charges, as means over directions and each element's atoms, are 4.46 for Sm, 3.82 for V and −2.07 for O. A line's dipole needn't follow from the mean Born charges, since their principal values run from 3.34 to 4.77 for V and from −3.91 to −0.78 for O."]}, "run_times": {"this_property": ["Our DFT code, r²SCAN DFPT Γ-point phonons, permittivity and Born charges with their ground state (12 atoms, 4×4×4 k-mesh): 1.9 min on 16 vCPUs (AMD EPYC)."]}}